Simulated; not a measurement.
{"formula": "CsAuI3", "space_group": "I4/mmm", "property": "relaxed structure and ground state", "method": {"name": "rVV10", "program": "VASP 6.6.1", "in_general": "The crystal is relaxed with density functional theory in VASP, a plane-wave PAW code, using rVV10, a nonlocal van der Waals functional, with spin. DFT starts from a learned potential's guess (PET-MAD or PET-OMat) where that lies near the starting structure, and from the starting structure too where the guess goes far. A few collinear magnetic orders are tried wherever a moment survives, and the relaxation keeps the starting symmetry unless such an order lowers it. All this is at 0 K, for perfectly ordered crystals, without zero-point energy, spin–orbit coupling or a Hubbard U. VASP gives the energies, forces and stresses, and our own optimiser moves the atoms and the cell, with the stress corrected for the finite cutoff.", "caveats": ["Spin–orbit coupling, which is left out, may narrow or close this gap. In our tests on 207 iodides, pooled over methods from PBE and r²SCAN to hybrids and G₀W₀, it took 0.2 eV off the gap in the median, and up to 0.5."]}, "structure": {"cell": {"a": 8.321, "c": 12.061}, "sites": [["Cs", "4d", 0, 0.5, 0.25], ["Au", "2a", 0, 0, 0], ["Au", "2b", 0, 0, 0.5], ["I", "4e", 0, 0, 0.2217], ["I", "8h", 0.2668, 0.2668, 0]], "relaxed_in": "rVV10", "starting_structure": "a measured one from the Crystallography Open Database", "before_relaxation": {"space_group": "I4/mmm", "cell": {"a": 8.284, "c": 12.092}, "sites": [["Cs", "4d", 0, 0.5, 0.25], ["Au", "2a", 0, 0, 0], ["Au", "2b", 0, 0, 0.5], ["I", "4e", 0, 0, 0.2139], ["I", "8h", 0.2742, 0.2742, 0]]}}, "values": {"volume_Å3_per_atom": 41.75, "density_g_per_cm3": 5.65, "formation_energy_eV_per_atom": -0.721, "band_gap_eV": 0.33, "least_direct_gap_eV": 0.36, "magnetic_order": "none"}, "measured": ["Measured at 297 K: a = 8.284 Å and c = 12.092 Å (Matsushita et al., Acta Crystallographica C, 1997; COD 2006239). The relaxed volume is 0.6% larger. In the measured cell, the relaxed fractional coordinates put every atom within 0.10 Å of its measured place."], "notes_on_the_results": {"notes": ["Relaxed CsAuI₃: space group I4/mmm, 10 atoms in the primitive cell, 41.75 Å³ per atom, 5.65 g/cm³", "Neighbours: Cs has 12 I (4 at 4.17 and 8 at 4.22 Å) [CsI₁₂ cuboctahedron]. Au1 has 6 I (2 at 2.67 and 4 at 3.14 Å, the nearest two 180° apart). Au2 has 6 I (4 at 2.74 and 2 at 3.36 Å) [AuI₄ square]. I1 has 2 Au at 2.67 and 3.36 Å (180° apart) and 4 Cs at 4.17 Å. I2 has 2 Au at 2.74 and 3.14 Å (180° apart) and 4 Cs at 4.22 Å.", "Formation energy: −0.721 eV per atom, from bcc Cs (space group Im-3m), fcc Au (space group Fm-3m) and solid I₂ (space group Cmce).", "Magnetism: no moments survive from a start with parallel spins.", "Band gap (rVV10): 0.33 eV, indirect, from a point near k = (0.41, 0, 0.03) to a point near k = (0.49, 0, 0.02). At their nearest, the two edges' k-points lie 0.06 Å⁻¹ apart. The least direct gap is 0.36 eV, at a point near k = (0.45, 0, 0.02). Spin–orbit coupling, which is left out, may narrow or close this gap. In our tests on 207 iodides, pooled over methods from PBE and r²SCAN to hybrids and G₀W₀, it took 0.2 eV off the gap in the median, and up to 0.5. Here k is in the reciprocal axes of the conventional cell."]}, "run_times": {"this_calculation": ["VASP, rVV10 single point, 2 runs (10 atoms): 30 s (16 k-points, spin-polarised, light settings) and 92 s (4×4×4 k-mesh) on 16 vCPUs.", "The learned potential PET-OMat, finite-difference Hessian to precondition DFT's relaxation, 2 runs (10 atoms): 8 to 9 s each on 4 vCPUs (Intel Xeon).", "VASP, rVV10 relaxation, 2 runs (10 atoms): 3.5 min (3×3×3 k-mesh, 4 steps) and 4.2 min (75 k-points, 3 steps) on 16 vCPUs.", "VASP, rVV10 single point with band energies (10 atoms, 75 k-points, bands at 158 k-points): 3.3 min on 16 vCPUs (AMD EPYC).", "Together these used 3.5 vCPU-hours."]}}